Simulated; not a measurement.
{"formula": "K3CaHAs2O8", "space_group": "C2/m", "property": "electric field gradients and quadrupole couplings", "method": {"name": "r²SCAN", "program": "dft", "known_error": "In our tests on 74 crystals, 83 quadrupole couplings of various elements lay typically 10% from the measured ones, and within 25% four times in five, though small ones can be far off."}, "notes": ["The gradients are for atoms at rest. Vzz is the tensor's principal value of largest size. A coupling is the size of eQVzz/h, for the isotope's tabulated quadrupole moment Q (Stone, IAEA, INDC(NDS)-0833, 2021). A site's number counts its element's sites in the structure's order.", "Our tests had no ²H. Where water or a CH₃, NH₃ or NH₄ group turns, a measured coupling is an average, and can be far smaller.", "The remaining notes are on the crystal's structure and ground state.", "The gap in r²SCAN is typically 20 to 30% too narrow, by our tests."], "values": {"sites": {"K1": {"Vzz_1e21_V_per_m2": -2.57, "asymmetry": 0.36, "isotope": "39K", "quadrupole_coupling_size_MHz": 3.75, "highest_NQR_line_MHz": 1.91}, "K2": {"Vzz_1e21_V_per_m2": 0.51, "asymmetry": 0.31, "isotope": "39K", "quadrupole_coupling_size_MHz": 0.742, "highest_NQR_line_MHz": 0.377}, "Ca": {"Vzz_1e21_V_per_m2": -0.6, "asymmetry": 0.08, "isotope": "43Ca", "quadrupole_coupling_size_MHz": 0.591, "highest_NQR_line_MHz": 0.127}, "H": {"Vzz_1e21_V_per_m2": -0.32, "asymmetry": 0.8, "isotope": "2H", "quadrupole_coupling_size_MHz": 0.022, "highest_NQR_line_MHz": 0.021}, "As": {"Vzz_1e21_V_per_m2": 3.49, "asymmetry": 0.52, "Vzz_axis": "along c", "isotope": "75As", "quadrupole_coupling_size_MHz": 26.2, "highest_NQR_line_MHz": 13.7}, "O1": {"Vzz_1e21_V_per_m2": 12.6, "asymmetry": 0.03, "isotope": "17O", "quadrupole_coupling_size_MHz": 7.81, "highest_NQR_line_MHz": 2.34}, "O2": {"Vzz_1e21_V_per_m2": 11.5, "asymmetry": 0.57, "isotope": "17O", "quadrupole_coupling_size_MHz": 7.12, "highest_NQR_line_MHz": 2.02}, "O3": {"Vzz_1e21_V_per_m2": 12.1, "asymmetry": 0.02, "isotope": "17O", "quadrupole_coupling_size_MHz": 7.49, "highest_NQR_line_MHz": 2.25}}}, "structure": {"cell": {"a": 10.191, "b": 5.899, "c": 7.564, "beta": 94.18}, "sites": [["K", "2a", 0, 0, 0], ["K", "4i", 0.335, 0, 0.3178], ["Ca", "2c", 0, 0, 0.5], ["H", "2b", 0, 0.5, 0], ["As", "4i", 0.3342, 0, 0.7558], ["O", "4i", 0.1695, 0, 0.7281], ["O", "4i", 0.3813, 0, 0.9781], ["O", "8j", 0.1025, 0.2668, 0.3347]], "relaxed_in": "r²SCAN", "starting_structure": "a calculated one from the Open Quantum Materials Database"}, "ground_state": {"method": "r²SCAN", "program": "dft", "energy_above_hull_meV_per_atom": 0, "magnetic_order": "none"}, "notes_on_the_results": {"notes": ["By Löwdin's projections, As's p orbital along the axis of Vzz holds 0.69 electrons, and the two across it 0.68 each on average. These counts move charge from anions to cations, so they compare only between sites with like neighbours, and to about 0.03 electron. In our tests an imbalance of under 0.2 electron followed the gradient poorly."]}, "run_times": {"this_property": ["r²SCAN single point with electric field gradients (15 atoms, 180 k-points): 7 s on 16 vCPUs (Intel Xeon).", "r²SCAN single point (15 atoms, 180 k-points): 11 s on 16 vCPUs (Intel Xeon).", "Together these used 4.8 vCPU-minutes."]}}